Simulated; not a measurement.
{"conductor": "CoSi2 (fluorite)", "space_group": "Fm-3m (225)", "shape": "a free-standing (100) film with both faces ending in Si", "atoms_in_the_bare_cut's_repeat": "Co11Si24", "nominal_thickness_nm_at_r²SCAN's_lattice": 3.1, "series": ["The (100) films of CoSi2 (fluorite) with both faces ending in Si", "Conductors' bare films of about 3 nm in thickness"], "about": "The ballistic conductance counts the channels that are open along the current, with the atoms at rest. It's the most that this perfect periodic structure could pass, with ideal contacts, and isn't a resistivity: a real line conducts far less once it's longer than a mean free path, and roughness can scatter its surface's states most.", "method": "Plane-wave PAW DFT in VASP, in r²SCAN, PBEsol and RPBE, at 450 eV, with the datasets Si and Co, about 15 Å of vacuum and no dipole correction. The structure is r²SCAN's, and in PBEsol and RPBE it's scaled evenly to that method's own bulk volume, without being relaxed again. The self-consistent run, which gives the work function, has a Gaussian smearing of 0.06 eV, and k-points that span 60 Å or more. In its fixed potential we took the bands and their slopes at 78 k-points in r²SCAN. Our own script then continued each level linearly across its cell of that mesh, found the chemical potential at 300 K, and averaged the number of open channels over the electrons' energies. The bulk's values are calculated likewise, along the same direction. The nominal thickness is that of a layer that holds the conductor's atoms at the bulk's mean volume for an atom. The excess energy is at 0 K, over as much of the bulk crystal as its atoms make, with the rest as diamond Si. That is a lower bound, as the conductor may form a richer compound before it can stand beside that element. 1 fΩ m² is 10⁻¹⁵ Ω m², and one quantum is 77.5 µS.", "structure_found_by": "It's a flat cut through the crystal. It keeps r²SCAN's bulk lattice along its plane, in the shortest repeat. PBEsol relaxed all its atoms, both as cut and from a shaken start with no symmetry. The shaken one ended no lower, to within 10 meV, so r²SCAN then relaxed the other. Longer repeats and other packings weren't searched, so it needn't be the lowest form, and a real film might reconstruct or break up. r²SCAN's relaxation has 0.1 eV of smearing, and k-points that span 40 Å or more. With those it also tried a start with parallel moments and one with mixed signs. No moment of 0.1 μB stayed that lowers the cell by 3 meV, so the final runs start with no spin.", "tests": "Our sums gave free electrons' exact conductance within 1% in one, two and three dimensions, but they can miscount at a node or a small gap, usually upwards, unless the mesh there is very fine. Several metals' bulk conductances are within about 1% of those that a second code, our DFT code, gave by another method, and CoSi's and CuAl2's within 3%. A finer mesh moved most tested bulks' by at most about 1%. In seven films, of Cu, Ru, Mo, NiAl, MoP, CoSi and NbAs, a cutoff of 600 eV, 5 Å more vacuum, denser k-points or a finer mesh for the bands moved r²SCAN's conductance by at most 1.1%, its excess energy by 0.4% and its work function by 0.03 eV (0.7%). ", "lab_check": "The conductance hasn't been checked against measurements. The work functions missed our check, on 24 clean faces of ten elements, in films of 1.5 nm or more, against Derry, Kern and Worth's recommended values (as arXiv:1902.07811 quotes them). On average r²SCAN's were 0.28 eV (5.9%) off, PBEsol's 0.20 eV (4.2%) and RPBE's 0.41 eV (8.7%), mostly too low, where our mark was 5%. Their changes between faces were 38 to 43% off, against a mark of 35%, though about 89% had the right sign.", "results": {"r²SCAN": {"ballistic_conductance_along": {"[011]": {"in_quanta_of_2e2_over_h_per_nm_of_width": 31.4, "per_area_of_the_cross_section_per_fOhm_m2": 0.784, "the_bulk's_per_fOhm_m2": 0.799, "over_the_bulk's": 0.982, "quanta_with_the_chemical_potential_shifted_by_eV": {"-0.2": 35.0, "-0.1": 33.0, "+0.1": 30.0, "+0.2": 28.4}, "conductivity_over_the_bulk's_if_all_states_had_one_lifetime": 0.878}, "[001]": {"in_quanta_of_2e2_over_h_per_nm_of_width": 31.0, "per_area_of_the_cross_section_per_fOhm_m2": 0.774, "the_bulk's_per_fOhm_m2": 0.793, "over_the_bulk's": 0.977, "quanta_with_the_chemical_potential_shifted_by_eV": {"-0.2": 34.8, "-0.1": 32.6, "+0.1": 29.9, "+0.2": 28.2}, "conductivity_over_the_bulk's_if_all_states_had_one_lifetime": 0.878}}, "density_of_states_at_the_chemical_potential_per_eV_and_atom_of_the_conductor": 0.341, "the_bulk's_density_of_states": 0.32, "work_function_eV": 4.81, "excess_energy_eV_per_atom": 0.099, "excess_energy_per_nominal_surface_J_m2": 1.96}, "PBEsol": {"lengths_scaled_by": 0.9999, "ballistic_conductance_along": {"[011]": {"in_quanta_of_2e2_over_h_per_nm_of_width": 31.6, "per_area_of_the_cross_section_per_fOhm_m2": 0.791, "the_bulk's_per_fOhm_m2": 0.804, "over_the_bulk's": 0.984, "quanta_with_the_chemical_potential_shifted_by_eV": {"-0.2": 35.2, "-0.1": 33.0, "+0.1": 30.0, "+0.2": 27.3}, "conductivity_over_the_bulk's_if_all_states_had_one_lifetime": 0.872}, "[001]": {"in_quanta_of_2e2_over_h_per_nm_of_width": 31.7, "per_area_of_the_cross_section_per_fOhm_m2": 0.793, "the_bulk's_per_fOhm_m2": 0.806, "over_the_bulk's": 0.984, "quanta_with_the_chemical_potential_shifted_by_eV": {"-0.2": 34.9, "-0.1": 32.7, "+0.1": 30.0, "+0.2": 26.9}, "conductivity_over_the_bulk's_if_all_states_had_one_lifetime": 0.872}}, "density_of_states_at_the_chemical_potential_per_eV_and_atom_of_the_conductor": 0.361, "the_bulk's_density_of_states": 0.337, "work_function_eV": 4.79, "excess_energy_eV_per_atom": 0.089, "excess_energy_per_nominal_surface_J_m2": 1.78}, "RPBE": {"lengths_scaled_by": 1.0134, "ballistic_conductance_along": {"[011]": {"in_quanta_of_2e2_over_h_per_nm_of_width": 31.1, "per_area_of_the_cross_section_per_fOhm_m2": 0.768, "the_bulk's_per_fOhm_m2": 0.783, "over_the_bulk's": 0.98, "quanta_with_the_chemical_potential_shifted_by_eV": {"-0.2": 35.2, "-0.1": 32.7, "+0.1": 29.3, "+0.2": 26.3}, "conductivity_over_the_bulk's_if_all_states_had_one_lifetime": 0.851}, "[001]": {"in_quanta_of_2e2_over_h_per_nm_of_width": 31.0, "per_area_of_the_cross_section_per_fOhm_m2": 0.766, "the_bulk's_per_fOhm_m2": 0.787, "over_the_bulk's": 0.973, "quanta_with_the_chemical_potential_shifted_by_eV": {"-0.2": 34.7, "-0.1": 32.3, "+0.1": 29.0, "+0.2": 25.8}, "conductivity_over_the_bulk's_if_all_states_had_one_lifetime": 0.851}}, "density_of_states_at_the_chemical_potential_per_eV_and_atom_of_the_conductor": 0.388, "the_bulk's_density_of_states": 0.354, "work_function_eV": 4.69, "excess_energy_eV_per_atom": 0.083, "excess_energy_per_nominal_surface_J_m2": 1.6}}, "agreement_on_the_conductance_per_area": {"[011]": {"range_across_methods_as_percent_of_their_mean": 3, "it_is": "within 3% of the bulk's in at least one method"}, "[001]": {"range_across_methods_as_percent_of_their_mean": 4, "it_is": "within 3% of the bulk's in at least one method"}}, "inside_the_film": {"about": "In r²SCAN. The shares of the conductance along [011] weigh each state by its projections on the atoms' spheres, which favour d orbitals.", "layers": 23, "spacings_of_the_top_layers_in_the_bulk_and_here_A": [[1.328, 1.296], [1.328, 1.334], [1.328, 1.315]], "percent_of_the_conductance_by_layer_from_the_top": [["Si2", 4.3], ["Co", 8.3], ["Si2", 1.6], ["Co", 5.8], ["Si2", 1.6], ["Co", 6.4], ["Si2", 1.7], ["Co", 6.5], ["Si2", 1.8], ["Co", 7.0], ["Si2", 1.8], ["Co", 6.5], ["Si2", 1.8], ["Co", 7.0], ["Si2", 1.8], ["Co", 6.5], ["Si2", 1.7], ["Co", 6.4], ["Si2", 1.6], ["Co", 5.8], ["Si2", 1.6], ["Co", 8.3], ["Si2", 4.3]], "surface_states": {"about": "States with over three quarters of their weight within 5 Å of the outermost atoms. We haven't tested which of them are topological.", "percent_of_the_conductance": 16, "percent_of_the_atoms_that_lie_there": 34}}, "structure_in_r²SCAN": {"repeat_A": [[3.757, 0.0, 0.0], [0.0, 3.757, 0.0]], "currents'_directions": {"[011]": [1.0, 0.0, 0.0], "[001]": [0.707, 0.707, 0.0]}, "atoms_A": [["Si", 1.878, 0.0, 7.508], ["Si", 3.757, 1.878, 7.508], ["Co", 3.757, 0.0, 8.804], ["Si", 3.757, 1.878, 10.138], ["Si", 1.878, 0.0, 10.138], ["Co", 1.878, 1.878, 11.452], ["Si", 1.878, 0.0, 12.804], ["Si", 3.757, 1.878, 12.804], ["Co", 3.757, 0.0, 14.133], ["Si", 3.757, 1.878, 15.458], ["Si", 1.878, 0.0, 15.458], ["Co", 1.878, 1.878, 16.79], ["Si", 1.878, 0.0, 18.117], ["Si", 3.757, 1.878, 18.117], ["Co", 3.757, 0.0, 19.445], ["Si", 3.757, 1.878, 20.773], ["Si", 1.878, 0.0, 20.773], ["Co", 1.878, 1.878, 22.1], ["Si", 1.878, 0.0, 23.427], ["Si", 3.757, 1.878, 23.427], ["Co", 3.757, 0.0, 24.755], ["Si", 3.757, 1.878, 26.083], ["Si", 1.878, 0.0, 26.083], ["Co", 1.878, 1.878, 27.41], ["Si", 1.878, 0.0, 28.742], ["Si", 3.757, 1.878, 28.742], ["Co", 3.757, 0.0, 30.067], ["Si", 3.757, 1.878, 31.396], ["Si", 1.878, 0.0, 31.396], ["Co", 1.878, 1.878, 32.748], ["Si", 1.878, 0.0, 34.062], ["Si", 3.757, 1.878, 34.062], ["Co", 3.757, 0.0, 35.396], ["Si", 3.757, 1.878, 36.692], ["Si", 1.878, 0.0, 36.692]]}, "run_times": ["r²SCAN relaxation of a bulk crystal, in VASP, 4 runs (2 to 3 atoms): 14 to 49 s each on 16 vCPUs (AMD EPYC, Intel Xeon).", "r²SCAN bands of a bulk crystal, in VASP (3 atoms): 301 s on 32 vCPUs (AMD EPYC).", "PBEsol relaxation of a bulk crystal, in VASP, 4 runs (2 to 3 atoms): 5 to 26 s each on 16 vCPUs (AMD EPYC, Intel Xeon).", "PBEsol bands of a bulk crystal, in VASP (3 atoms): 138 s on 32 vCPUs (AMD EPYC).", "RPBE relaxation of a bulk crystal, in VASP, 4 runs (2 to 3 atoms): 9 to 20 s each on 16 vCPUs (AMD EPYC, Intel Xeon).", "RPBE bands of a bulk crystal, in VASP (3 atoms): 169 s on 32 vCPUs (AMD EPYC).", "PBEsol relaxation of a film, in VASP, 2 runs (35 atoms): 199 to 1,487 s each on 32 vCPUs (AMD EPYC, Intel Xeon).", "r²SCAN relaxation of a film, in VASP (35 atoms): 834 s on 32 vCPUs (AMD EPYC).", "r²SCAN single point of a film, in VASP, 2 runs (35 atoms): 1,371 to 1,741 s each on 32 vCPUs (AMD EPYC).", "r²SCAN bands of a film, in VASP (35 atoms): 3,124 s on 32 vCPUs (AMD EPYC).", "r²SCAN single point of a bulk crystal, in VASP, 2 runs (2 to 3 atoms): 27 to 85 s each on 16 vCPUs (AMD EPYC).", "PBEsol bands of a film, in VASP (35 atoms): 1,022 s on 32 vCPUs (AMD EPYC).", "PBEsol single point of a bulk crystal, in VASP, 2 runs (2 to 3 atoms): 9 to 26 s each on 16 vCPUs (AMD EPYC, Intel Xeon).", "RPBE bands of a film, in VASP (35 atoms): 1,287 s on 32 vCPUs (AMD EPYC).", "RPBE single point of a bulk crystal, in VASP, 2 runs (2 to 3 atoms): 9 to 27 s each on 16 vCPUs (AMD EPYC)."]}